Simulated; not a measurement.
{"formula": "Ce3NbO7", "space_group": "Cmcm", "property": "magnetic ground state among collinear orders", "method": {"name": "r²SCAN+U (U = 1 eV on Ce)", "program": "dft", "known_error": "On oxides and halides of Ce and uranium we have tested it on only two measured magnets, which are too few to give its error."}, "notes": ["The moments are spins alone, and a site's is that within a sphere whose radius is about 0.4 of its atom's shortest bond.", "A label such as Ce1 counts that element's sites, in the structure's order.", "The electrons with a U may settle in several states, and this is the lowest that a search found in this cell. The moment on Ce is the spin alone, without the orbital moment, which opposes the spin and is usually larger.", "In our tests on UO₂, CeO₂ and CeF₃, the gap in r²SCAN+U was about 1 to 3 eV too narrow (against the measured gaps in Chen and Kaltsoyannis, J. Phys. Chem. C 126, 11426, 2022; Lukens et al., Chemical Science, 2023; and Itoh et al., Journal of Luminescence, 2009)."], "caution": "Some of these results are doubtful; see the notes after them.", "values": {"magnetic_order": "antiferromagnetic", "kind_of_order_is_decided_in_this_method": false, "net_moment_μB_per_formula_unit": 0.0, "site_moments_μB": {"Ce1": [0.94, -0.94], "Ce2": [0.92, -0.92]}, "list_of_orders": [{"order": "the ground state's order (spins opposed in all of the Ce2–Ce2 pairs at 3.60 Å, all of the Ce1–Ce1 pairs at 3.88 Å, all of the Ce2–Ce2 pairs at 3.90 Å, none at 5.47 Å and all at 5.48 Å)", "energy_meV_per_magnetic_atom": -1.0}, {"order": "spins opposed in all of the Ce2–Ce2 pairs at 3.60 Å, all of the Ce1–Ce1 pairs at 3.88 Å, all of the Ce2–Ce2 pairs at 3.90 Å, none at 5.47 Å and none at 5.48 Å", "energy_meV_per_magnetic_atom": -1.0}, {"order": "spins opposed in all of the Ce2–Ce2 pairs at 3.60 Å, none of the Ce1–Ce1 pairs at 3.88 Å, all of the Ce2–Ce2 pairs at 3.90 Å, none at 5.47 Å and all at 5.48 Å", "energy_meV_per_magnetic_atom": -0.9}, {"order": "parallel spins", "energy_meV_per_magnetic_atom": 0}]}, "structure": {"cell": {"a": 7.67, "b": 10.953, "c": 7.756}, "sites": [["Ce", "4a", 0, 0, 0], ["Ce", "8g", 0.2347, 0.266, 0.25], ["Nb", "4b", 0, 0.5, 0], ["O", "4c", 0, 0.1348, 0.25], ["O", "4c", 0, 0.4469, 0.25], ["O", "4c", 0, 0.8719, 0.25], ["O", "16h", 0.1904, 0.3781, 0.5281]], "relaxed_in": "r²SCAN+U (U = 1 eV on Ce)", "starting_structure": "a calculated one from the Alexandria database"}, "ground_state": {"method": "r²SCAN+U", "program": "dft", "energy_above_hull_meV_per_atom": 0}, "notes_on_the_results": {"notes": ["By their coarse meshes of k-points, the list's energies can be several meV off.", "The magnetic order is undecided, since the lowest states are too close to rank with confidence. One of them has a net moment of 1.0 μB per formula unit, and the values are for another. Spins are opposed in all of the Ce2–Ce2 pairs at 3.60 Å and in half of the Ce1–Ce2 pairs at 3.80 Å. The spins form (111) layers 1.3 Å apart, two up and two down.", "This is the lowest state found from 18 collinear starts. The list's distances and energies, per Ce, are from rougher runs with fewer k-points, on the structure relaxed from parallel spins. With the full k-points, and relaxed only where that promised a gain, this state lies 1.0 meV per Ce below parallel spins. Relaxing this order promised next to no gain, so its structure is the one to which the parallel start relaxed. In the rougher runs, an opposed order at −1.0 meV per Ce has a gap in r²SCAN+U that is 0.10 eV wider than parallel spins'. The list leaves out further states, from −0.8 up."]}}